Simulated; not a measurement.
{"fragment": "SiF3CH3", "formula": "SiCH3F3", "face": "CoSi₂(110)", "about": "Part of a network of reactions for the thermal atomic layer deposition of CoSi2 on itself. The slab was cut from the crystal at rev-vdW-DF2's lattice (a = 5.349 Å), and is 7.6 Å thick, with its lowest 60% of atoms held and Co and Si outermost. In rev-vdW-DF2 its surface energy is 16% above that of the lowest face that was tried, (111), at chemical potentials midway between those of the film's equilibria with its two neighbouring solids. In rev-vdW-DF2's tests of this slab with Cl, CO and an adatom, a finer k-mesh than the energies' moved an energy of adsorption by up to 0.03 eV (1.8%), a wider cell (where the site was the same) by 0.02 eV (1.3%), and more held layers by 0.03 eV (1.8%), where the percentages are of those energies' mean size.", "method": "Plane-wave PAW DFT. rev-vdW-DF2 made the structures and vibrations, from starts that learned potentials proposed, and r²SCAN+rVV10, optB88-vdW and RPBE are single points on those structures. optB88-vdW is close kin to rev-vdW-DF2, so their agreement shows little, and RPBE has no dispersion, so it binds large fragments too weakly. A star marks what is adsorbed. Each fragment is alone in its cell on a clean face, where a film that grows is crowded and rough. Energies are electronic, with no zero-point energy unless they say so. The slab is Co30Si60, with its lowest 54 atoms held, in a cell of 1.21 nm² by 25 Å, with a dipole correction. Its k-mesh is 2×2 shifted for structures and 3×3 shifted for energies, which are extrapolated from a Gaussian smearing of 0.2 eV. Each energy had a search for lower electronic states. rev-vdW-DF2's also tested for a magnet, and the other methods have spin only where it found one. Free molecules and solids were relaxed in rev-vdW-DF2 too, in cells and meshes of their own, and each method has one cutoff for them and the slab. Atoms count as bonded within 1.22 times the sum of their covalent radii plus 0.1 Å, and hollows of different stacking aren't told apart. Wavenumbers are with the slab held still, so by the reduced mass the stretch of a bond to one of its atoms is too low, by up to about half where that atom is much the lighter.", "search": "The learned potential PET-MAD relaxed 112 starts, which were made by bringing the free molecule down onto the face, so a form that lies behind a barrier isn't among them. It then tried 96 changes to the lowest. Another learned potential relaxed 144 more starts. DFT relaxed 5 of the proposed structures.", "known_errors": ["Against 9 binding energies of H, O and small molecules on Ru, Rh and Ir, derived from measurements, the mean absolute error was 0.33 eV (29% of the mean size) in rev-vdW-DF2, 0.49 (43%) in r²SCAN+rVV10, 0.33 (29%) in optB88-vdW and 0.29 (25%) in RPBE. In rev-vdW-DF2, all of them were too strong. RPBE's error is mostly that of NH₃ and two alkanes, which it binds too weakly or not at all. In rev-vdW-DF2, 7 differences between them of over 0.2 eV (0.61 on average) were 25% off, and 100% had the right sign. So rev-vdW-DF2 missed our pass mark (0.2 eV and 25%, with differences under 50% off and 85% right in sign). Trends between faces are barely tested. No measured case had a halogen, a precursor or a large ligand, or was on Mo or a compound.", "A random 75 early fragments were searched again, about three times as hard and from another seed. In rev-vdW-DF2 that found a state over 0.1 eV lower (3% of a mean formation energy) in 6 of them, by at most 0.8 eV. The larger ones among them had had about 50 to 65 starts on PET-MAD, where later ones have 112."], "adsorption_energy_eV": {"reaction": "SiF3CH3(g) → SiF3CH3*", "rev-vdW-DF2": -0.29, "r²SCAN+rVV10": -0.38, "optB88-vdW": -0.39, "RPBE": 0.1, "range": "0.49 eV, 169% of their mean size (0.10 eV without RPBE)", "signs": "differ, but only by RPBE's"}, "formation_energy_eV": {"reaction": "CH4(g) + SiH4(g) + 3 HF(g) → SiF3CH3* + 4 H2(g)", "rev-vdW-DF2": -4.16, "r²SCAN+rVV10": -4.5, "optB88-vdW": -4.41, "RPBE": -3.27, "range": "1.23 eV, 30% of their mean size (0.34 eV without RPBE)", "signs": "agree"}, "desorption": {"about": "Whole, by detailed balance with an ideal gas, assuming that every collision sticks with no barrier, on 15 sites a nm². It may react sooner. The adsorbate's atoms vibrate harmonically on a rigid slab, with imaginary modes and those under 50 cm⁻¹ raised to that, which understates the entropy of what is loosely bound.", "°C": [200, 300, 400], "rev-vdW-DF2_zero_point_change_on_adsorbing_eV": 0.01, "free_energy_of_adsorption_at_10_Pa_eV": {"rev-vdW-DF2": [0.84, 1.06, 1.28], "r²SCAN+rVV10": [0.76, 0.98, 1.2], "optB88-vdW": [0.75, 0.97, 1.19]}, "log10_rate_constant_per_s": {"rev-vdW-DF2": [12.8, 13.2, 13.4], "r²SCAN+rVV10": [12.0, 12.5, 12.8], "optB88-vdW": [11.9, 12.4, 12.7], "range": [0.9, 0.8, 0.7]}, "unbound_at_this_structure_or_too_weakly_bound_for_a_rate_in": ["RPBE"]}, "in_rev-vdW-DF2": {"bonded": "no bond to the slab", "bonds_to_the_slab_Å": "none, and the nearest contact is 2.88 Å", "own_bonds_Å": {"C1–H2": 1.1, "C1–H3": 1.1, "C1–H4": 1.1, "C1–Si5": 1.83, "Si5–F6": 1.59, "Si5–F7": 1.6, "Si5–F8": 1.59}, "bader_charge_e": -0.06, "bader_charges_e": {"C1": -0.78, "H2": 0.04, "H3": 0.04, "H4": 0.04, "Si5": 3.17, "F6": -0.85, "F7": -0.87, "F8": -0.84}, "work_function_eV": {"clean": 5.09, "with_it": 5.07}, "largest_move_of_a_slab_atom_Å": 0.09, "wavenumbers_cm-1": "15i 17 24 36 40 54 137 211 214 307 313 364 668 769 772 858 915 939 1262 1399 1401 2950 3025 3037", "structure_Å": "C1 0.00 0.00 3.67; H2 -0.37 1.02 3.86; H3 0.82 -0.21 4.38; H4 0.40 -0.03 2.65; Si5 -1.35 -1.23 3.87; F6 -0.87 -2.71 3.56; F7 -2.58 -0.93 2.90; F8 -1.94 -1.23 5.35"}, "run_times": ["a search for a fragment's poses with the learned potential PET-MAD (98 atoms): 1,314 s on 16 vCPUs (AMD EPYC).", "relaxations with a learned potential, and not DFT (98 atoms): 23 s on one shared H100.", "rev-vdW-DF2 relaxation of a slab, 6 runs (90 to 98 atoms): 25 to 745 s each on 16 vCPUs (AMD EPYC, Intel Xeon).", "rev-vdW-DF2 single point on a slab, with a search for lower electronic states, 3 runs (90 to 98 atoms): 59 to 470 s each on 16 vCPUs (AMD EPYC, Intel Xeon).", "r²SCAN+rVV10 single point on a slab, with a search for lower electronic states, 2 runs (90 to 98 atoms): 132 to 158 s each on 16 vCPUs (AMD EPYC).", "optB88-vdW single point on a slab, with a search for lower electronic states, 2 runs (90 to 98 atoms): 54 to 154 s each on 16 vCPUs (AMD EPYC, Intel Xeon).", "RPBE single point on a slab, with a search for lower electronic states, 2 runs (90 to 98 atoms): 38 to 71 s each on 16 vCPUs (AMD EPYC, Intel Xeon).", "rev-vdW-DF2 force constants of an adsorbate by finite differences in the DFT code, 2 runs (98 atoms): 327 to 571 s each on 16 vCPUs (AMD EPYC, Intel Xeon)."]}